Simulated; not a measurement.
{"defect": "Hf in place of In", "place": "2.4 Å into the amorphous In₃GaZn₂O₈ from interface 1, amorphous In₃GaZn₂O₈ under amorphous HfO₂", "stack": "amorphous HfO₂ on amorphous In₃GaZn₂O₈", "series": ["Hf on the In site of amorphous In₃GaZn₂O₈ in a stack of amorphous HfO₂ on amorphous In₃GaZn₂O₈, by its depth at interface 1, amorphous In₃GaZn₂O₈ under amorphous HfO₂"], "model": "The clean cell has 260 atoms and is 11.0 × 11.0 Å in the plane. It repeats 14 Å of amorphous In₃GaZn₂O₈ and 12 Å of amorphous HfO₂, with no vacuum. The periodic stack has 14 Å of amorphous In₃GaZn₂O₈ and 12 Å of amorphous HfO₂, with two abrupt interfaces and no hydrogen. Both glasses were melted and quenched together, with walls to keep their cations from mixing, on the learned potential NEP89, and then annealed on the learned potential PET-MAD, while a restraint kept the layers from polarising along the normal. This one was chosen from 8 that r²SCAN relaxed, by their energies, gaps, built-in fields and odd coordinations. It was quenched as InGaZnO₄, and In then replaced half of the Ga, evenly in depth and on the sites with more neighbours. r²SCAN aged it by keeping whichever of 812 local disturbances lowered it, and relaxed its atoms and its period at a fixed area. The glass rearranged on that replacement, with atoms moving by up to 2.3 Å, so a site may have other neighbours than in the InGaZnO₄ stack. The disorder of so small a cell leaves a built-in field of about 0.4 V/nm in the amorphous In₃GaZn₂O₈, in r²SCAN. It is one model of many possible local structures.", "method": "Plane-wave PAW DFT in our DFT code, with waves that fade out about a cutoff of 510 eV and end at 561, the one k-point (¼, ¼, ¼) and 0.01 eV of Gaussian smearing. The meta-GGA r²SCAN and the screened hybrid HSE06 each relaxed all the atoms, at a fixed lattice. The learned potential PET-MAD, which knows no charge, relaxed 86 starts near this site and proposed 19 forms. Rough neutral single points, and then the relaxed states' orbitals, suggested which charges could be stable with the Fermi level between about -0.3 and 2.5 eV on HSE06's scale below. No charge past ±4 was tried, nor past ±2 in a cell that differs from the clean one only by an O atom or an added H. r²SCAN relaxed the likeliest forms, and some that were built by rule, with the charge +1 or 0. In each charge that it held, it also relaxed any new form among the lowest two that another learned potential found from those forms and 32 or more distortions. That search had two rounds, whose starts and forms are counted together, repeats included. The second had more and other distortions, and handed up to twice as many forms to r²SCAN. HSE06 relaxed the lowest of them and further starts, with the charge +1 or 0. Each charge's lowest state was then solved again, in every functional, with a free spin and a search for lower electronic states. A charge counts only if it stays at the defect. Its periodic images are removed by this study's own solution of Komsa and Pasquarello's model, with a Gaussian charge and a fitted dipole between layers of calculated permittivity, lined up at the far atoms. As a check, HSE06 relaxed each state again in a cell of twice the area, without that search. A layer's band edges are calculated apart, in the same functional on a k-mesh, and lined up by the potential at its inner atoms. They are the bulk material's, and lack a thin layer's confinement, though a monolayer's are those of the lone sheet. A crystal's have r²SCAN's shift from spin–orbit coupling, which nothing else has, and a glass's lie in the tails of its bands. No energy has vibrations or temperature.", "known_errors": "Against 10 measured levels of dangling bonds at Si and SiC under SiO₂, HSE06 was 0.58 eV off on average (28% of the gap). That failed our check, as it did no better between like cases than predicting no change. On Si its +1/0 levels were on average 0.31 eV too low (28%), and its 0/−1 levels 0.13 eV too high (12%). On SiC those of a C adatom over a second-layer C, which may not be the measured centre, were 2.01 eV too high (62%). Against 46 measured levels of main-group defects in bulk crystals, placed in the middle of such stacks' channels, HSE06 gave a value for 43, and was 0.13 eV off on average (7% of the gap). That missed our marks, but beat predicting no change between like cases. Against 24 measured levels of transition metals placed likewise, HSE06 was 0.18 eV off on average (13% of the gap). That passed our check. Against 9 measured levels in insulators, which are less surely assigned, HSE06 gave a value for 7, and was 0.54 eV off on average (8% of the insulator's calculated gap), mostly too low. That missed our marks, but beat predicting no change between like cases. Against 36 measured valence offsets at insulators, HSE06 was 0.73 eV off on average (36% of their size), mostly too low. That missed our marks, but beat predicting no change between like cases. HSE06's isotropic hyperfine couplings were a median of 22% from 9 measured ones. That missed our marks, but beat predicting no change between like cases. A 4×4 k-mesh moved r²SCAN's formation energies of seven defects by up to 0.03 eV (about 1%) in a stack on Si that is 12 Å wide, and a Si vacancy's by 0.18 eV (about 5%) in one of 11 Å. The search for forms had one round unless the method says two, and it can miss a lower one, above all in a glass. After one round, a harder search put some charge over 0.1 eV lower in r²SCAN in 18 of 70 random defects, by 0.55 eV on average (19% of those formation energies) and up to 1.3. After two, a third round did so in 8 of 50 others, by 0.47 eV on average (23% of those formation energies) and up to 1.0. A state with fewer than two unpaired electrons had our DFT code's light search for lower electronic states, and its standard one lowered none of 180 such states. In 139 defects, VASP's r²SCAN levels on the same structures differed by 0.02 eV on average (0.8% of the first layer's HSE06 gap).", "notes": ["None of the other charges that were tried gave HSE06 a deep level in that range. This cell can't show a shallow level."], "conventions": "Edges, levels and orbitals count from each functional's own valence edge of amorphous In₃GaZn₂O₈, where that layer comes nearest to the defect. A formation energy has the Fermi level there, and exchanges atoms with hcp Hf and tetragonal In. A solid element has its r²SCAN structure, a dense k-mesh, and no spin unless it's Cr, Mn, Fe, Co or Ni. A hybrid's energy for a metal is a doubtful zero, as the program often warned there of an unstable state, and its search lowered Co and Ni by 0.1 to 0.3 eV an atom. Atoms keep their numbers in the clean stack. The near atoms' places count from the defect's centre, with z across the layers. Each is at its periodic image nearest that, so a bond may cross the cell's edge. An IAO charge is an atom's charge in our DFT code's intrinsic atomic orbitals.", "the_site_in_the_clean_stack_in_HSE06": {"atoms": [{"atom": "In2", "bonds_angstrom": ["O 2.075", "O 2.135", "O 2.146", "O 2.176", "O 2.179", "O 2.205"], "iao_charge": 1.17}]}, "band_edges_eV": {"HSE06": {"amorphous In₃GaZn₂O₈": {"valence": 0.0, "conduction": 2.26}, "amorphous HfO₂": {"valence": -0.32, "conduction": 5.24}}, "HISS": {"amorphous In₃GaZn₂O₈": {"valence": 0.0, "conduction": 3.19}, "amorphous HfO₂": {"valence": -0.36, "conduction": 5.99}}, "TASK": {"amorphous In₃GaZn₂O₈": {"valence": 0.0, "conduction": 2.07}, "amorphous HfO₂": {"valence": -0.49, "conduction": 4.83}}, "r²SCAN": {"amorphous In₃GaZn₂O₈": {"valence": 0.0, "conduction": 1.18}, "amorphous HfO₂": {"valence": -0.42, "conduction": 4.03}}}, "lowest held charges as the Fermi level rises through the gap of amorphous In₃GaZn₂O₈": {"HSE06": ["+1"], "HISS": ["+1"], "TASK": ["+1"], "r²SCAN": ["+1"]}, "charge_states": [{"charge": "+1", "formation_energy_eV": {"HSE06": -8.0, "HISS": -8.72, "r²SCAN": -6.97}, "in_HSE06": {"net_spin_moment_mu_B": 0, "atoms": [{"atom": "Hf261", "bonds_angstrom": {"O90": 2.028, "O78": 2.065, "O249": 2.111, "O195": 2.132, "O212": 2.143, "O218": 2.222, "O91": 2.383}, "iao_charge": 1.56}, {"atom": "In5", "bonds_angstrom": {"O105": 2.057, "O250": 2.068, "O249": 2.194, "O218": 2.204, "O260": 2.387, "O191": 2.394}, "iao_charge": 1.17, "iao_charge_in_the_clean_stack": 1.2}, {"atom": "O195", "bonds_angstrom": {"Hf261": 2.132, "Hf143": 2.168, "In15": 2.202, "Hf144": 2.357}, "bond_angles_degrees": [90.6, 93.4, 98.8, 101.5, 102.3, 153.8], "iao_charge": -0.81, "iao_charge_in_the_clean_stack": -0.85}, {"atom": "In9", "bonds_angstrom": {"O132": 2.081, "O65": 2.094, "O260": 2.193, "O83": 2.233, "O250": 2.251, "O121": 2.287}, "iao_charge": 1.16, "iao_charge_in_the_clean_stack": 1.18}, {"atom": "O218", "bonds_angstrom": {"In15": 2.073, "In5": 2.204, "Hf261": 2.222, "Zn42": 2.228}, "bond_angles_degrees": [81.3, 92.6, 98.2, 103.6, 106.9, 156.2], "iao_charge": -0.9, "iao_charge_in_the_clean_stack": -0.91}, {"atom": "Ga20", "bonds_angstrom": {"O197": 1.877, "O82": 1.933, "O83": 1.943, "O112": 1.972, "O227": 2.01}, "iao_charge": 1.05, "iao_charge_in_the_clean_stack": 1.03}], "new_bonds_angstrom": {"In5–O218": 2.2, "In5–O260": 2.39, "O78–Hf261": 2.07, "O90–Hf261": 2.03, "O91–Hf261": 2.38, "Hf144–O195": 2.36, "O195–Hf261": 2.13, "O212–Hf261": 2.14, "O218–Hf261": 2.22, "O249–Hf261": 2.11}, "broken_bonds_angstrom": {"In5–O195": 3.57, "In9–O218": 3.54, "Ga20–O218": 3.08}, "largest_move_of_a_host_atom_angstrom": {"within 5 Å": 1.03, "beyond": 0.33}, "included_correction_for_periodic_images_eV": 0.07, "near_atoms_angstrom": {"Hf261": [0.0, 0.0, 0.0], "O90": [-0.41, -1.82, -0.79], "O78": [1.78, -0.94, 0.45], "O249": [0.88, 0.37, -1.88], "O195": [0.22, 1.27, 1.7], "O212": [-2.11, 0.23, 0.28], "O218": [-0.3, 2.07, -0.76], "O91": [-0.83, -1.2, 1.89], "In23": [-2.35, -2.02, -0.12], "Hf144": [-1.86, 0.56, 2.54], "In5": [1.82, 2.28, -1.33], "Ga11": [2.92, 0.1, 1.4], "Zn42": [-0.49, 1.58, -2.93], "In15": [-0.58, 3.18, 0.97], "In28": [1.64, -3.05, 0.11], "Ga12": [-3.2, 0.89, -1.09], "O191": [3.19, 1.73, 0.55], "O112": [-2.46, 2.07, -2.55], "Hf143": [1.14, 1.87, 3.57], "O105": [3.43, 1.36, -2.21], "O250": [1.48, 4.13, -0.48], "O132": [0.35, -4.4, -1.14], "O260": [0.98, 3.07, -3.42], "O227": [-3.87, 2.65, -0.6], "O82": [-1.99, 4.47, 0.03], "Ga20": [-2.65, 3.83, -1.67], "In9": [0.76, 5.01, -2.42], "O83": [-1.4, 4.68, -2.89], "O65": [0.79, -4.69, -4.06], "O121": [3.01, 5.41, -2.32], "O197": [-3.96, 5.08, -2.19]}}, "change of HSE06's formation energy in a cell of twice the area, eV": 0.1, "higher_forms_without_the_electronic_search": {"r²SCAN": [{"eV_higher": 0.26, "net_spin_moment_mu_B": 0, "new_bonds_angstrom": {"In5–O260": 2.44, "O78–Hf261": 2.03, "O90–Hf261": 2.0, "O91–Hf261": 2.13, "Hf144–O195": 2.58, "O195–Hf261": 2.1, "O212–Hf261": 2.14, "O249–Hf261": 2.09}, "broken_bonds_angstrom": {"In5–O195": 3.25}}]}}], "to_add_to_HSE06's_formation_energies_eV": {"with Hf from amorphous HfO₂ that is in equilibrium with the element O": 10.39}, "charges_tried_and_not_held": {"HSE06": {"0": "an electron lay in the stack's own empty states, wholly or in part"}, "r²SCAN": {"0": "an electron lay in the stack's own empty states, wholly or in part"}}, "agreement_of_the_functionals": {"formation_energies_of_one_sign": "1 of 1"}, "run_times": ["r²SCAN relaxation in our DFT code, 13 runs (260 atoms): 135 to 736 s each on 16 vCPUs (AMD EPYC, Intel Xeon).", "search of the defect's forms with the learned potential PET-MAD, 2 runs (260 atoms): 277 to 475 s each on 16 vCPUs (Intel Xeon).", "r²SCAN single point with a search for lower states in our DFT code, 2 runs (260 atoms): 207 to 209 s each on 32 vCPUs (AMD EPYC).", "r²SCAN rough single points on the proposed forms in our DFT code, 6 runs (260 atoms): 47 to 782 s each on 16 vCPUs (AMD EPYC, Intel Xeon).", "relaxations with a learned potential, and not DFT, 2 runs (260 atoms): 6 to 14 s each on one shared H100.", "HSE06 relaxation in our DFT code (260 atoms): 35 s on one H200.", "HSE06 single point with a search for lower states in our DFT code (260 atoms): 1,199 s on 32 vCPUs (AMD EPYC).", "HSE06 relaxation in our DFT code, 2 runs (260 atoms): 634 to 754 s each on 32 vCPUs (AMD EPYC, AMD EPYC 9755).", "HSE06 single point with a search for lower states in our DFT code (260 atoms): 64 s on one H100.", "HISS single point with a search for lower states in our DFT code, 2 runs (260 atoms): 1,479 to 2,630 s each on 32 vCPUs (AMD EPYC, Intel Xeon).", "TASK single point with a search for lower states in our DFT code, 2 runs (260 atoms): 177 to 224 s each on 32 vCPUs (AMD EPYC).", "HSE06 relaxation in our DFT code, 2 runs (520 atoms): 41 to 61 s each on one H100."]}